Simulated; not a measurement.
{"formula": "ZnZr2F11", "space_group": "C2/c", "property": "electric field gradients and quadrupole couplings", "method": {"name": "r²SCAN", "program": "dft", "known_error": "In our tests on 74 crystals, none a known magnet or with a U, 83 quadrupole couplings lay typically 10% from the measured ones, but small ones can be far off, and in four salts with nearly degenerate d orbitals Fe's Mössbauer splittings were mostly 1.6 to 3 times too large."}, "notes": ["The gradients are for atoms at rest. Vzz is the tensor's principal value of largest size. A coupling is the size of eQVzz/h, for the isotope's tabulated quadrupole moment Q (Stone, IAEA, INDC(NDS)-0833, 2021). A site's number counts its element's sites in the structure's order.", "The gradients are those of the magnetic state, whose order, uneven filling of the orbitals or slight distortion can give a site a gradient or an asymmetry that the structure's symmetry forbids. Where it makes a site's atoms differ, the largest is given. An NQR line leaves out the hyperfine field of that order, which would split it.", "The remaining notes are on the crystal's structure and ground state.", "Where the moments lie on non-metals, the gap in r²SCAN can be far narrower than a hybrid functional's.", "r²SCAN can choose the wrong magnetic order, or give one to a crystal that really has none."], "caution": "The crystal's structure or ground state is in some doubt; see the notes after the results.", "structure": {"cell": {"a": 12.996, "b": 8.097, "c": 9.438, "beta": 130.07}, "sites": [["Zn", "4e", 0, 0.1254, 0.25], ["Zr", "8f", 0.2421, 0.3551, 0.2123], ["F", "4c", 0.25, 0.25, 0], ["F", "8f", 0.0812, 0.0596, 0.7024], ["F", "8f", 0.0801, 0.2868, 0.1834], ["F", "8f", 0.1041, 0.4208, 0.9441], ["F", "8f", 0.1694, 0.1215, 0.5165], ["F", "8f", 0.2063, 0.3907, 0.7223]], "relaxed_in": "r²SCAN", "starting_structure": "a calculated one from the Alexandria database"}, "values": {"sites": {"Zn": {"Vzz_1e21_V_per_m2": 0.83, "asymmetry": 0.53, "Vzz_axis": "along b", "isotope": "67Zn", "quadrupole_coupling_size_MHz": 2.46, "highest_NQR_line_MHz": 0.703}, "Zr": {"Vzz_1e21_V_per_m2": 9.18, "asymmetry": 0.28, "isotope": "91Zr", "quadrupole_coupling_size_MHz": 39.1, "highest_NQR_line_MHz": 11.5}, "F1": {"Vzz_1e21_V_per_m2": 17.4, "asymmetry": 0.69}, "F2": {"Vzz_1e21_V_per_m2": 6.9, "asymmetry": 0.49}, "F3": {"Vzz_1e21_V_per_m2": 7.67, "asymmetry": 0.2}, "F4": {"Vzz_1e21_V_per_m2": 12.3, "asymmetry": 0.53}, "F5": {"Vzz_1e21_V_per_m2": 8.69, "asymmetry": 0.11}, "F6": {"Vzz_1e21_V_per_m2": 8.52, "asymmetry": 0.35}}}, "ground_state": {"method": "r²SCAN", "program": "dft", "energy_above_hull_meV_per_atom": 80, "magnetic_order": "ferromagnetic", "kind_of_order_is_decided_in_this_method": false}, "notes_on_the_results": {"notes": ["The remaining notes are on the crystal's structure and ground state.", "The magnetic order is undecided, since the lowest states are too close to rank with confidence."]}, "run_times": {"this_property": ["r²SCAN single point with electric field gradients (28 atoms, 100 k-points, spin-polarised): 40 s on 16 vCPUs (AMD EPYC)."]}}